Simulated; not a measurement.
{"formula": "BaGe4O9", "space_group": "P321", "property": "barrier to an ion's migration", "of": {"ion": "Ba", "charge": 2, "mechanism": "interstitial", "path": "the easiest"}, "method": {"name": "r²SCAN in a supercell, on paths from nudged elastic bands in the learned potential PET-MAD", "program": "The DFT code, with UPET 0.3.1 and ASE 3.30 for the paths", "known_error": "For insulators' own interstitials we have compared only four barriers with measurements, and plain r²SCAN was 0.2 to 0.4 eV too low for F in three fluorites, and 0.06 for Ag in AgBr."}, "notes": ["The barrier is the least energy, above the lowest form of one isolated interstitial, at which the hops that were found join into an endless path. The energy to make the interstitial, its binding to other defects, and zero-point motion are left out.", "The supercell has 84 atoms and repeats every 9.5 Å, with the crystal's lattice held. The interstitial is made by adding Ba²⁺, against a uniform background charge, so no polaron goes with it.", "The potential's own figures and the hops' lengths come from structures that the learned potential PET-MAD relaxed and DFT didn't. The potential was trained on r²SCAN, and has no notion of charge.", "Within one search, any second potential only recalculates the energies, with no atom moved, and its figures aren't given here.", "The search follows a limited number of forms and hops, and can miss a lower path.", "Fixed settings of the search for hops, unless a run says otherwise: BFGS relaxes the defect's forms to 0.015 eV/Å or for 150 steps, whichever comes first. Each hop is first relaxed halfway along, in up to 5 of the roomiest ways past the atoms in between. Only hops that may bear on a barrier, and a few more, get a band, by one of those ways. Another way gets one only if its middle lies below that band's top, so a lower way can be missed. A band starts with 5 to 9 images between its ends, and has springs of 1 eV/Å² and the improved tangent. FIRE moves it to 0.3 eV/Å or for 25 steps, and then, with its top image climbing and looser limits for the others, to 0.04 eV/Å or for 80 steps. A band that passes a resting place is split there. A top image that hasn't settled is then moved on its own, by BFGS. A hop is given up if its ends relax to other places, if over 0.12 eV/Å is left on its top image, or if an atom jumps over 2.2 Å between images. In a larger cell BFGS relaxes each form and saddle to 0.01 eV/Å or for 110 steps, with a saddle kept from moving along its unstable mode, or along its band if none is found. It counts as lost there if its fastest atom's distance to one of its 4 nearest neighbours changes by over 0.3 Å. Any band still running 120 minutes into the search is stopped, and so is any relaxation at 180 minutes.", "Fixed settings of the denser bands in PET-MAD: up to 12 hops that still have no saddle, and may decide the easiest path or the barrier that was asked for, get such bands from two starts, and keep the lower. Those have 7 to 35 images between their ends, whatever number the run has set, and springs of 5 eV/Å². FIRE moves them whole for up to 250 steps, and only then do their top images climb, by BFGS. They are given up 220 minutes into the search, and in this potential the search's other two limits on time are 180 minutes longer than usual.", "Fixed settings of DFT's correction of a hop: it takes up to 10 quasi-Newton steps, which start from the potential's force constants and move no atom over 0.2 Å. They end once the next is predicted to change the energy by under 0.02 eV, or 0.06 after the last that is allowed, and that change is added. A saddle whose first forces reach 0.15 eV/Å (rms) is also tested by a step off it, if any step is left.", "The remaining notes are on the crystal's structure and ground state.", "The gap in r²SCAN is typically 20 to 30% too narrow, by our tests."], "caution": "Some of these results are doubtful; see the notes after them.", "structure": {"cell": {"a": 11.649, "c": 4.755}, "sites": [["Ba", "3e", 0.332, 0, 0], ["Ge", "1a", 0, 0, 0], ["Ge", "2d", "1/3", "2/3", 0.1011], ["Ge", "3f", 0.821, 0, 0.5], ["Ge", "6g", 0.1498, 0.6625, 0.5916], ["O", "3f", 0.5179, 0, 0.5], ["O", "6g", 0.0636, 0.1518, 0.2352], ["O", "6g", 0.1115, 0.7868, 0.6916], ["O", "6g", 0.182, 0.5885, 0.8752], ["O", "6g", 0.2502, 0.5137, 0.3256]], "relaxed_in": "r²SCAN", "starting_structure": "a calculated one from the Materials Project"}, "values": {"barrier_eV": 0.92, "path_crosses_the_crystal": "along c", "hops_calculated_in_DFT": [{"between": "form B and form B", "atoms_move_by_Å": [2.38, 2.38], "saddle_above_the_lowest_form_eV": 0.92}], "energy_above_the_lowest_form_eV": {"form A": 0.0, "form B": 0.78}, "neighbours_of_the_ion_that_moves_farthest": {"at_the_limiting_saddle": "7 O at 2.56 to 2.99 Å, 2 more O at 3.16 to 3.38 Å and 7 Ge at 3.48 to 4.02 Å", "nearest_other_atom_there": "Ba at 3.13 Å", "nearest_O_there_had_they_not_moved": "2.36 to 3.10 Å"}, "by_the_learned_potential_alone": {"barrier_without_size_correction_eV": null, "energies_along_the_limiting_hop_without_size_correction_eV": [0.68, 0.68, 0.69, 0.68, 0.68, 0.85, 0.81, 0.71, 0.68], "limiting_hop_bows_by_Å": 0.0}}, "ground_state": {"method": "r²SCAN", "program": "dft", "energy_above_hull_meV_per_atom": 0, "magnetic_order": "none"}, "notes_on_the_results": {"notes": ["As the potential relaxes it in this supercell, without DFT, the interstitial can rest in several forms. Form A is at (0.00, 0.66, 0.00), with 8 O at 2.47 to 2.87 Å and 6 Ge at 3.03 to 3.40 Å. Form B, which is 0.68 eV higher, is at (0.00, 0.32, 0.50), with 7 O at 2.53 to 2.73 Å, 2 more O at 3.19 Å, 6 Ge at 3.36 to 3.59 Å and 2 Ba at 3.12 Å.", "The search found no way from form A onto the endless path that is as low as the path itself, whose forms lie about 0.8 eV or more above that one. That difference is part of the barrier, which therefore suits interstitials that have had time to settle among their forms. One that is already on the path moves more easily.", "The barrier isn't corrected for the strain between the defect and its periodic copies, which is often worth 0.1 eV. The potential's correction, from a cell of 252 atoms (15.0 Å), wasn't applied, since its energies shift there against each other by up to 1.08 eV, which is more than strain would explain, so the cell's size may matter more than usual. With the larger cell's energies, the potential's own barrier would go from 0.85 to 0.04 eV. No elastic band was run there, and its forms and saddles were only relaxed again, so one of them may have turned into another. By a sum over point charges, the charge's interaction with its copies makes the barrier too high by about 0.9 eV divided by the static permittivity, which wasn't calculated.", "On the potential's interstitial and saddle, r²SCAN found forces of 0.10 eV/Å (rms). Relaxing them in r²SCAN moved atoms by up to 0.04 Å. That took 1 step for the interstitial and 1 step for the saddle.", "Of 10 candidate hops, the potential has a finished band for 9. The search dropped 1 of the 10 beforehand, for lying over about 5 eV halfway or for sliding to another resting place. With no correction for the cell's size, it has the limiting hop's top at 0.85 eV. The lowest hops that this calculation left to the potential are one from form A to form B, in which 2 atoms move together, by 3.94 and 2.38 Å, with its top at 1.89 eV; one from form A to form B, of 4.56 Å, at 1.89 eV; one from form A to form A, in which 2 atoms move together, by 3.95 and 3.94 Å, at 2.16 eV.", "Joining hops into one network in all three directions takes 3.31 eV, by a calculation that rests partly on structures which only the potential relaxed.", "The potential's own barrier has no value, since the interstitial's forms shift against each other by 0.95 eV between supercells of 84 and 252 atoms. Taken as they stand, its energies give 0.85 eV in this supercell."]}, "run_times": {"this_property": ["The learned potential PET-MAD, relaxations and nudged elastic bands for an interstitial's hops, then single points of the smaller cell in PET-OMat (85 atoms, at least 9 paths, minima and saddles relaxed again with 253 atoms): 53 min on 16 vCPUs (AMD EPYC).", "The learned potential PET-MAD, finite-difference Hessian to precondition DFT's steps, 3 runs (85 atoms): 94 to 98 s each on 4 vCPUs (AMD EPYC), summing to 4.8 min.", "r²SCAN single point, 6 runs (85 atoms, 1 k-point, charged cell): 25 to 31 s each on 4 vCPUs (AMD EPYC), summing to 2.8 min.", "Together these used 15 vCPU-hours."]}}